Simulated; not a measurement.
{"formula": "LiAlSi2O6", "space_group": "C2/c", "property": "point defect", "of": {"defect": "Si on Al's site"}, "method": {"name": "DD-RSH-CAM supercell at one k-point, with the atoms held where r²SCAN left them after a search in PBEsol, and corrected for its size", "program": "VASP 6.6.1, with our DFT code for the band gap and the permittivities, and pydefect 0.10.1 for the correction"}, "notes": ["Charges from +1 to −1 were calculated, in a supercell of 80 atoms whose images lie 9.5 Å apart. There, at one mean-value k-point, away from Γ, VASP relaxed eleven defect structures with PBEsol, and then, with r²SCAN, the best at each charge that the defect held. A relaxation stops, often at its first step in the second functional, once it is predicted to gain under 4 meV more in the first or 8 meV in the second, and that gain is counted. One that runs out of steps may have up to 50 meV left. The size correction (after Kumagai and Oba) uses a static permittivity of 7.0 to 13.4 by axis.", "Only the nearest neighbours are listed, so longer bonds may be left out.", "In our tests on nine oxides of Zn, Cd or main-group metals, DD-RSH-CAM's gap was always wider than the measured one, by 0.7 eV on average. So this gap may be too wide, and levels may lie nearer one edge or both than is given.", "The remaining notes are on the crystal's structure and ground state.", "The gap in r²SCAN is typically 20 to 30% too narrow, by our tests."], "caution": "Some of these results are doubtful; see the notes after them.", "values": {"host_band_gap_eV": 9.97, "stable_charges": [1, -1], "transition_levels": [{"charges": "+1/-1", "above_valence_band_eV": 7.72, "below_conduction_band_eV": 2.24}]}, "structure": {"cell": {"a": 9.495, "b": 8.388, "c": 5.221, "beta": 110.42}, "sites": [["Li", "4e", 0, 0.2284, 0.25], ["Al", "4e", 0, 0.5929, 0.25], ["Si", "8f", 0.2061, 0.0937, 0.7416], ["O", "8f", 0.1095, 0.4171, 0.1416], ["O", "8f", 0.1348, 0.2673, 0.6997], ["O", "8f", 0.1441, 0.0158, 0.4367]], "relaxed_in": "r²SCAN", "starting_structure": "a measured one from the Crystallography Open Database"}, "ground_state": {"method": "r²SCAN", "program": "our DFT code", "energy_above_hull_meV_per_atom": 7, "magnetic_order": "none"}, "notes_on_the_results": {"notes": ["VASP then ran DD-RSH-CAM on three of the defect's structures and on the perfect cell, with the atoms held. Those are the states that were stable in r²SCAN or might become so, and the hybrid hasn't tested any other charge. The valence-band top is the perfect cell's highest level, moved by r²SCAN's step from its k-point to the true top, and the gap of 10.0 eV is DD-RSH-CAM's by our DFT code. DD-RSH-CAM's share of exact exchange falls from 100% at short range to 36% at long range, which is the inverse of the crystal's electronic permittivity, and is half way between at 0.3 Å.", "As the Fermi level rises through the gap, the defect's charge goes from +1 to −1. (+1/−1) lies 7.72 eV above the valence-band top and 2.24 eV below the conduction-band bottom. It takes more than one electron at once (negative U), and there the charge 0 lies 0.32 eV higher.", "Counting from the valence-band top, the study from r²SCAN's energies, in HSE06's gap of 7.5 eV, has (+1/−1) at 6.17 eV. That puts (+1/−1) 1.37 eV below HSE06's conduction-band bottom.", "At a charge of +1, it has 6 O at 1.73 to 1.91 Å, where Al had 6 O at 1.82 to 2.00 Å. At a charge of −1, it has 3 O at 1.75 to 1.88 Å, where Al had 6 O at 1.82 to 2.00 Å (of which 3 O are now 2.58 to 2.71 Å away), and lies 0.5 Å off the site, and 3 O atoms have moved 0.7 to 0.8 Å off their sites.", "At a charge of 0, DD-RSH-CAM leaves a force of 1.0 eV/Å, net of any in the perfect cell, on an atom of a localised state that misses being stable by 0.32 eV, so that state might gain up to some tenths of an eV by relaxing."], "on_the_method": {"known_error": "This sort of defect wasn't checked systematically, but donors' levels deeper than 0.1 eV were 0.4 eV from measured ones on average, and anion vacancies' 0.2 eV."}}, "run_times": {"this_property": ["Our DFT code, r²SCAN DFPT permittivity and Born charges with their ground state (20 atoms, 48 k-points, further k-points of its own for the field's response): 3 s on one H100 GPU.", "Our DFT code, RPA@r²SCAN dielectric matrix at one q-point with its ground state (20 atoms, 3 k-points, 813 empty bands, 150 eV screening cutoff): 11 s on 16 vCPUs (AMD EPYC).", "Our DFT code, DD-RSH-CAM single point (20 atoms, 30 k-points): 30 s on 16 vCPUs (AMD EPYC).", "Our DFT code, DD-RSH-CAM's screened stand-in single point with band energies (20 atoms, 30 k-points, bands at 1 k-point): 39 s on 16 vCPUs (AMD EPYC).", "Our DFT code, r²SCAN single point (20 atoms, 48 k-points): 7 s on 4 vCPUs (AMD EPYC).", "Our DFT code, HSE06 single point with band energies (20 atoms, 30 k-points, bands at 1 k-point): 32 s on 16 vCPUs (AMD EPYC).", "Our DFT code, r²SCAN single point with band energies (20 atoms, 96 k-points, bands at 4 k-points): 13 s on 4 vCPUs (AMD EPYC).", "Our DFT code, r²SCAN DFPT Γ-point phonons, permittivity and Born charges with their ground state (20 atoms, 48 k-points, further k-points of its own for the field's response): 26 s on 16 vCPUs (AMD EPYC).", "pydefect, finite-size charge corrections, 12 runs: 2 to 3 s each on 4 vCPUs, summing to 25 s.", "Its runs, timed or not, include those on the perfect crystal, and the semilocal search for the defect's structures."]}}